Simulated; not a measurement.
{"formula": "Sr3NiRhO6", "space_group": "R-3c", "property": "pair of antisites", "of": {"defect": "Ni and Rh on each other's sites", "charge": 0}, "method": {"name": "r²SCAN+U (U = 2.4 eV on Ni) supercell, relaxed in a fixed cell", "program": "dft", "known_error": "It wasn't checked against measurement; in our tests larger cells changed it by up to 0.52 eV, and may change it by more where the two atoms aren't neighbours or leave their sites."}, "notes": ["Two nearby atoms of unlike elements, from among Ni, Rh and Sr, were exchanged in a ferrimagnetic supercell of 66 atoms that repeats every 9.6 Å, and all atoms were relaxed in the fixed cell.", "This functional tends to spread electrons and holes that may really be localised, with a distortion and a deep level, and no starting structure was made to localise a single one.", "Only the neutral defect was calculated, though in a crystal with a gap a charged one may cost less.", "The remaining notes are on the crystal's structure and ground state.", "r²SCAN+U can choose the wrong magnetic order, or give one to a crystal that really has none."], "caution": "Some of these results are doubtful; see the notes after them.", "structure": {"cell": {"a": 9.592, "c": 11.057}, "sites": [["Sr", "18e", 0.3657, 0, 0.25], ["Ni", "6a", 0, 0, 0.25], ["Rh", "6b", 0, 0, 0], ["O", "36f", 0.0259, 0.174, 0.3863]], "relaxed_in": "r²SCAN+U (U = 2.4 eV on Ni)", "starting_structure": "a calculated one from the Materials Project"}, "values": {"energy_to_exchange_two_nearby_atoms_eV": 1.2}, "ground_state": {"method": "r²SCAN+U", "program": "dft", "energy_above_hull_meV_per_atom": 3, "magnetic_order": "ferrimagnetic", "kind_of_order_is_decided_in_this_method": false}, "notes_on_the_results": {"notes": ["The cheapest pair is Ni–Rh (2.76 Å), whose exchange takes 1.20 eV.", "The mean distance to the atoms that were nearest to each site goes from 2.17 to 2.08 Å with Rh on Ni's site (6 O, which end at 2.00 to 2.19 Å) and from 2.00 to 2.04 Å with Ni on Rh's site (6 O).", "The exchanged atoms' moments: Rh −0.5 μB, against −0.5 on its own site; Ni +1.5 μB, against +1.7 on its own site. Each is counted in a sphere whose size follows the atom's shortest bond, so part of a change can come from that. The crystal's gap in r²SCAN+U is 0.07 eV, and the swap leaves 0.6 electrons in the conduction band or near it, and 0.6 holes in the valence band or near it. In so small a cell, the swap's energy can lie 0.5 eV from a lone one's.", "With a U, electrons can settle in several states. Those beside the swap weren't fully searched, and no start moved an electron between atoms, so a lower state may have been missed.", "A learned potential (PET-OMat) gave DFT its first guess, and found no other low minimum by pushing the atoms around this pair, leaving aside any in which it goes back. Further pairs were relaxed only with that potential, which puts Ni–Sr (3.55 Å), Ni–Sr (3.61 Å), Ni–Sr (3.54 Å) and 5 more higher, though it can misrank them.", "The remaining notes are on the crystal's structure and ground state.", "The magnetic order is undecided, since the lowest states are too close to rank with confidence.", "In its magnetic order, a distortion strains the crystal by up to 0.8% and shifts atoms by up to 0.04 Å, which is averaged out in the structure that is given.", "The crystal has moments on Rh, which has no U, and in our tests on such compounds so narrow a gap in r²SCAN+U was typically a seventh of HSE06's.", "The ground state leaves out spin–orbit coupling, which is strong on Rh, and can change or remove the moments, and with them the order and any gap."]}, "run_times": {"this_property": ["The learned potential PET-OMat, relaxations of a supercell with an antisite pair (66 atoms, 9 defect positions): 46 s on 16 vCPUs (AMD EPYC).", "r²SCAN+U relaxation in a fixed cell, 2 runs (66 atoms, 18 k-points, spin-polarised): 2.3 min (5 steps) and 4.2 min (11 steps) on 16 vCPUs (AMD EPYC).", "r²SCAN+U single point, 5 runs (spin-polarised): from 15 s (22 atoms, 54 k-points) to 2.2 min (66 atoms, 18 k-points) on 16 vCPUs (AMD EPYC), summing to 7.0 min.", "r²SCAN+U single point, 2 runs (66 atoms, 180 k-points, spin-polarised): 7.5 to 9.5 min each on 32 vCPUs (AMD EPYC).", "Together these used 13 vCPU-hours.", "Its runs, timed or not, include those on the perfect crystal."]}}